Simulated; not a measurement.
{"formula": "HfZrRu", "space_group": "I4mm", "property": "relaxed structure and formation energy", "method": {"name": "r²SCAN", "program": "dft", "known_error": "On alloys and other crystals with few anions or none in our tests, it missed measured formation enthalpies by 0.05 eV per atom and volumes by 1.5% on average. Its competing phases and elements may have used any of our builds. Put on one zero, their energies agreed within 0.13 meV per atom in nine of ten, but about one magnetic run in fifty ended in another state."}, "notes": ["A learned potential took the relaxation's first steps, and DFT finished it. No distortion of lower symmetry was looked for, except any that an order of spins or orbitals brings, so the crystal may be unstable against one.", "The values with spin–orbit coupling rest on a further run, with no atom moved. All the others leave it out.", "The hull is built from a list of measured and predicted phases of these elements, in the same method. Most of those were relaxed by a learned potential and then loosely by DFT, which in a few left the potential's cell as it was.", "In our tests the cohesive energies of 22 transition metals missed by 0.4 eV per atom on average, and a compound carries its elements' errors in proportion.", "The states at the Fermi level are averaged over about 0.1 eV.", "The formation energy is relative to hcp Hf, ω-Zr (lower in r²SCAN than its usual form) and hcp Ru.", "Our list of phases has no other structure of this formula, so none was compared."], "values": {"formation_energy_eV_per_atom": -0.472, "energy_above_hull_meV_per_atom": 104, "cohesive_energy_eV_per_atom": 6.59, "band_gap_eV": 0.0, "states_at_fermi_level_per_eV_per_atom": 0.91, "unenhanced_sommerfeld_coefficient_mJ_per_K2_per_mol_of_atoms": 2.16, "density_g_per_cm3": 10.94, "volume_Å3_per_atom": 18.76, "magnetic_order": "none", "formation_energy_with_spin_orbit_eV_per_atom": -0.477, "band_gap_with_spin_orbit_eV": 0.0, "states_at_fermi_level_with_spin_orbit_per_eV_per_atom": 0.93, "dimensions_of_bonding": 3, "is_polar": true, "nearest_neighbours_Å": {"Hf–Ru": 2.79, "Zr–Ru": 2.83}, "neighbours": {"Hf": "4 Ru at 2.79 Å, 5 Zr (4 at 3.10 and 1 at 3.21 Å) and 4 Hf at 3.27 Å", "Zr": "4 Ru at 2.83 Å, 5 Hf (4 at 3.10 and 1 at 3.21 Å) and 4 Zr at 3.27 Å", "Ru": "4 Hf at 2.79 Å, 4 Zr at 2.83 Å and 4 Ru at 3.27 Å"}, "lowest_mixture_of_other_formulas": [{"formula": "HfRu", "space_group": "Pm-3m", "share_of_atoms": 0.667, "formation_energy_eV_per_atom": -0.864, "structure_is_from": "the Materials Project"}, {"formula": "Zr", "share_of_atoms": 0.333}], "energy_above_that_mixture_meV_per_atom": 104}, "structure": {"cell": {"a": 3.268, "c": 10.54}, "sites": [["Hf", "2a", 0, 0, 0], ["Zr", "2a", 0, 0, 0.3041], ["Ru", "2a", 0, 0, 0.6485]], "relaxed_in": "r²SCAN", "before_relaxation": {"source": "a calculated one from the Alexandria database", "space_group": "I4mm", "cell": {"a": 3.281, "c": 10.554}, "sites": [["Hf", "2a", 0, 0, 0], ["Zr", "2a", 0, 0, 0.305], ["Ru", "2a", 0, 0, 0.6476]]}}, "notes_on_the_results": {"notes": ["No lower state came from starting with parallel or opposed spins."]}, "run_times": {"relaxation_and_ground_state": ["The learned potential PET-MAD, first guess at the structure, which DFT may not use (3 atoms): 8 s on 4 vCPUs (AMD EPYC).", "r²SCAN single point, 13 runs: from 8 s (3 atoms, 576 k-points, light settings) to 48 s (6 atoms, 288 k-points, spin-polarised, light settings) on 4 vCPUs (Intel Xeon), summing to 3.9 min.", "r²SCAN relaxation (3 atoms, 800 k-points, 6 steps): 24 s on 4 vCPUs (Intel Xeon).", "r²SCAN relaxation (3 atoms, 4,000 k-points, 4 steps): 12 s on 16 vCPUs (Intel Xeon).", "r²SCAN single point with band energies (3 atoms, 800 k-points, bands at 348 k-points): 22 s on 4 vCPUs (Intel Xeon).", "r²SCAN single point with density of states (3 atoms, 3,087 k-points): 23 s on 4 vCPUs (Intel Xeon).", "r²SCAN+SOC single point with density of states (3 atoms, 3,087 k-points): 10 s on 16 vCPUs (AMD EPYC).", "Together these used 27 vCPU-minutes."]}}